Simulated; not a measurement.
{"formula": "Ba6Ge2NF", "space_group": "P2_1/c", "property": "Seebeck coefficient against doping and temperature", "of": {"carriers": "holes"}, "method": {"name": "Boltzmann equation at a constant relaxation time, on HSE06's bands with spin–orbit coupling, as our own script fitted them to its levels and r²SCAN's", "program": "The DFT code and BoltzTraP2 26.3.1", "known_error": "In our tests on 16 doped crystals with gaps under 1 eV in r²SCAN, it missed 66 measured coefficients by 20 μV/K in the median, and nine in ten by under 70."}, "notes": ["BoltzTraP2 interpolated the bands from 381 k-points that symmetry leaves distinct, and misses further points near the edges by about 5 meV.", "Each mass is that of one parabolic band with as many holes and the same conductivity or Seebeck coefficient. Those are of the holes alone, and count the undoped crystal's own among them.", "The values without an axis are for grains of all orientations side by side. In so low a symmetry the axes are the conductivity's principal ones, which are found anew at each doping and temperature.", "While one sign of carrier conducts, the coefficient depends on how the relaxation time changes with energy, and not on its length. The second set of values has scattering in proportion to the density of states, which in doped crystals missed measurements by more, nearly always falling short, and sometimes had the wrong sign.", "Doping only moves the Fermi level in the static crystal's bands, which is crude at 10²¹ per cm³. Phonon drag and polarons are left out, and whether the crystal can be so doped or so heated isn't calculated."], "caution": "Some of these results are doubtful; see the notes after them.", "structure": {"cell": {"a": 7.577, "b": 7.711, "c": 13.216, "beta": 125.01}, "sites": [["Ba", "4e", 0.1605, 0.2179, 0.4588], ["Ba", "4e", 0.2384, 0.7038, 0.4569], ["Ba", "4e", 0.3227, 0.0188, 0.242], ["Ge", "4e", 0.2369, 0.0403, 0.7496], ["N", "2a", 0, 0, 0], ["F", "2d", 0.5, 0, 0.5]], "relaxed_in": "r²SCAN+rVV10", "starting_structure": "a calculated one from the Alexandria database"}, "values": {"net_doping_per_cm3": [1e+18, 1e+19, 1e+20, 1e+21], "seebeck_coefficient_microvolt_per_K": {"300 K": [576, 380, 198, 74], "600 K": [678, 487, 294, 121], "900 K": [130, 503, 340, 153]}, "seebeck_coefficient_with_scattering_by_density_of_states_microvolt_per_K": {"300 K": [505, 309, 136, 35], "600 K": [574, 416, 225, 68], "900 K": [-318, 313, 276, 99]}, "seebeck_coefficient_by_axis_microvolt_per_K": {"best conducting": {"300 K": [568, 372, 192, 75], "600 K": [678, 483, 290, 120], "900 K": [99, 516, 337, 149]}, "second": {"300 K": [584, 387, 205, 72], "600 K": [676, 488, 294, 115], "900 K": [25, 488, 336, 145]}, "third": {"300 K": [583, 386, 201, 76], "600 K": [682, 493, 299, 130], "900 K": [274, 501, 350, 165]}}, "conductivity_over_relaxation_time_1e18_per_ohm_m_s": {"300 K": [0.034, 0.34, 3.1, 27], "600 K": [0.028, 0.28, 2.8, 24], "900 K": [0.079, 0.25, 2.4, 21]}, "conductivity_over_relaxation_time_by_axis_1e18_per_ohm_m_s": {"best conducting": {"300 K": [0.047, 0.47, 4.2, 34], "600 K": [0.037, 0.37, 3.6, 31], "900 K": [0.087, 0.32, 3.0, 26]}, "second": {"300 K": [0.029, 0.29, 2.8, 25], "600 K": [0.026, 0.25, 2.5, 22], "900 K": [0.076, 0.22, 2.1, 18]}, "third": {"300 K": [0.026, 0.26, 2.5, 22], "600 K": [0.023, 0.22, 2.2, 20], "900 K": [0.074, 0.21, 2.0, 18]}}, "undoped_seebeck_coefficient_microvolt_per_K": {"600 K": -114, "900 K": -76}, "undoped_seebeck_coefficient_with_scattering_by_density_of_states_microvolt_per_K": {"600 K": -575, "900 K": -383}, "undoped_seebeck_coefficient_by_axis_microvolt_per_K": {"best conducting": {"600 K": -256, "900 K": -149}, "second": {"600 K": -238, "900 K": -178}, "third": {"600 K": 262, "900 K": 147}}, "undoped_conductivity_over_relaxation_time_1e18_per_ohm_m_s": {"600 K": 0.0035, "900 K": 0.08}, "undoped_conductivity_over_relaxation_time_by_axis_1e18_per_ohm_m_s": {"best conducting": {"600 K": 0.0044, "900 K": 0.092}, "second": {"600 K": 0.0034, "900 K": 0.081}, "third": {"600 K": 0.0028, "900 K": 0.067}}, "undoped_carriers_of_each_sign_per_cm3": {"600 K": 4.9e+16, "900 K": 1.3e+18}, "fermi_level_below_the_valence_band_top_eV": {"300 K": [-0.11, -0.05, 0.02, 0.15], "600 K": [-0.28, -0.16, -0.04, 0.13], "900 K": [-0.43, -0.3, -0.12, 0.09]}, "conductivity_mass_in_electron_masses": {"300 K": [0.82, 0.83, 0.9, 1.0], "600 K": [1.0, 1.0, 1.0, 1.2], "900 K": [1.2, 1.2, 1.2, 1.4]}, "seebeck_mass_in_electron_masses": {"300 K": [1.9, 1.9, 2.0, 2.6], "600 K": [2.2, 2.2, 2.2, 2.3], "900 K": [2.2, 2.2, 2.2, 2.1]}, "highest_power_factor_over_relaxation_time_1e10_W_per_m_K2_s": {"300 K": 16, "600 K": 38, "900 K": 49}, "doping_at_that_power_factor_per_cm3": {"300 K": 7e+20, "600 K": 6e+20, "900 K": 7e+20}, "seebeck_coefficient_at_that_power_factor_microvolt_per_K": {"300 K": 93, "600 K": 153, "900 K": 177}, "with_a_coefficient_of_at_least_100_microvolt_per_K": {"highest_power_factor_over_relaxation_time_1e10_W_per_m_K2_s": {"300 K": 16}, "doping_at_that_power_factor_per_cm3": {"300 K": 5e+20}, "seebeck_coefficient_at_that_power_factor_microvolt_per_K": {"300 K": 101}}, "gap_of_these_bands_eV": 0.78}, "ground_state": {"method": "r²SCAN+rVV10", "program": "dft", "energy_above_hull_meV_per_atom": 0, "magnetic_order": "none"}, "notes_on_the_results": {"notes": ["The bands are r²SCAN's, corrected by a fit to HSE06's own levels at 47 k-points. Near the edges the fit misses a point that is left out of it by about 11 meV, on average.", "The bands have a gap of 0.78 eV, against a gap of 0.62 eV in r²SCAN with spin–orbit coupling.", "Within 0.3 eV of their top, the valence bands have maxima at Γ (one valley), at Γ (one valley, 0.07 eV lower), at a point near k = (0.04, 0, −0.01) (one valley, 0.13 eV lower) and at Γ (one valley, 0.16 eV lower). Here k is in the reciprocal axes of the conventional cell. Near the valence band's top the fit misses one of HSE06's own levels by 27 meV, so a valley there may be only the fit's, and the holes' masses and coefficients may be well off. Valleys with a barrier of under 15 meV between them count as one.", "The undoped crystal's own electrons and holes change the coefficient by 10 μV/K or more up to 10¹⁹ per cm³ at 900 K, and the second set's often at heavier doping and lower temperature too. Those values hang on the gap, and on giving electrons and holes the same relaxation time.", "The undoped values hang on the gap, and the coefficient above all on the assumption that electrons and holes have the same relaxation time. At 600 K they hold only for a perfect crystal, since a real one's defects can outnumber so few carriers. At 300 K the gap is too wide for the sums to give them.", "The highest power factor is sought among the dopings of 10¹⁷ to 10²¹ per cm³ that give the coefficient the carriers' own sign, and leave the Fermi level within 0.5 eV of the gap. At 300 K its coefficient is under 100 μV/K in size, so the carriers' own conduction of heat would leave a poor thermoelectric.", "The remaining notes are on the crystal's structure and ground state.", "At its size, the gap in r²SCAN+rVV10 is typically 20 to 40% too narrow, by our tests, and can be under half the real one."]}, "run_times": {"this_property": ["r²SCAN single point (20 atoms, 18 k-points): 18 s on 4 vCPUs (AMD EPYC).", "r²SCAN single point (20 atoms, 72 k-points): 17 s on 16 vCPUs (AMD EPYC).", "r²SCAN single point with band energies, 2 runs (20 atoms, 36 k-points): 15 s (bands at 20 k-points) and 29 s (bands at 97 k-points) on 16 vCPUs (AMD EPYC).", "r²SCAN+SOC single point with band energies, 11 runs (20 atoms, 36 k-points): from 37 s (bands at 5 k-points) to 2.8 min (bands at 60 k-points) on 16 vCPUs, summing to 17 min.", "Gaussian-process model of a hybrid's correction to the bands, 4 runs: 3 to 4 s each on 4 vCPUs (Intel Xeon), summing to 15 s.", "HSE06+SOC single point with band energies, 6 runs (20 atoms, 8 k-points, light settings): from 2.3 min (bands at 6 k-points) to 4.0 min (bands at 9 k-points) on 32 vCPUs (Intel Xeon), summing to 17 min.", "BoltzTraP2, band interpolation and Boltzmann transport (20 atoms, 22 bands, 381 irreducible k-points): 10 s on 4 vCPUs (Intel Xeon).", "BoltzTraP2, band interpolation and search for valleys (20 atoms, 22 bands, 381 irreducible k-points): 7 s on 4 vCPUs (Intel Xeon).", "Together these used 14 vCPU-hours."]}}